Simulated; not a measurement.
{"formula": "KLi2ReBr8", "space_group": "P-1", "property": "magnetic ground state among collinear orders", "method": {"name": "r²SCAN+rVV10", "program": "dft", "known_error": "On oxides and halides that come out as metals without a U in our tests, it told rightly whether a magnet has a net moment or is an antiferromagnet in 25 of 44, and gave moments to 32 of 38 that have no magnetic order. Its competing phases and elements may have used any of our builds. Put on one zero, their energies agreed within 0.13 meV per atom in nine of ten, but about one magnetic run in fifty ended in another state."}, "notes": ["The moments are spins alone, and a site's is that within a sphere whose radius is about 0.4 of its atom's shortest bond. That holds only a third to three quarters of a 4d or 5d ion's spin.", "A label such as Br2 counts that element's sites, in the structure's order.", "The values with spin–orbit coupling rest on a further run, with no atom moved and the spins started along c. All the others leave it out.", "The ground state's two gaps alone don't show whether spin–orbit coupling has inverted the bands.", "Without a U, r²SCAN+rVV10 can turn an insulating oxide or halide with moments into a metal.", "The magnetic orders were compared without spin–orbit coupling, which is strong on Re, and can change which is lowest.", "r²SCAN+rVV10 can give a metal moments that are too large, or that the real one lacks, and can choose the wrong order."], "caution": "Some of these results are doubtful; see the notes after them.", "structure": {"cell": {"a": 6.616, "b": 6.105, "c": 8.853, "alpha": 72.84, "beta": 81.19, "gamma": 81.32}, "sites": [["K", "1a", 0, 0, 0], ["Li", "2i", 0.4823, 0.3734, 0.713], ["Re", "1g", 0, 0.5, 0.5], ["Br", "2i", 0.0827, 0.5394, 0.7604], ["Br", "2i", 0.1558, 0.8609, 0.3516], ["Br", "2i", 0.3494, 0.2726, 0.4743], ["Br", "2i", 0.4981, 0.7543, 0.9885]], "relaxed_in": "r²SCAN+rVV10", "starting_structure": "a calculated one from the Alexandria database"}, "values": {"magnetic_order": "antiferromagnetic", "kind_of_order_is_decided_in_this_method": true, "net_moment_μB_per_formula_unit": 0.0, "site_moments_μB": {"Re": [1.94, -1.94], "Br2": [0.05, -0.05]}, "with_spin_orbit": {"sizes_of_spin_moments_μB": {"Re": 1.89}}, "without_it_on_the_same_k_points": {"sizes_of_spin_moments_μB": {"Re": 1.94}}, "list_of_orders": [{"order": "the ground state's order (spins opposed in all of the Re–Re pairs at 6.10 Å, all at 6.62 Å and none at 8.86 Å)", "energy_meV_per_magnetic_atom": -76}, {"order": "spins opposed in all of the Re–Re pairs at 6.10 Å, none at 6.62 Å and all at 8.86 Å", "energy_meV_per_magnetic_atom": -28}, {"order": "spins opposed in all of the Re–Re pairs at 6.10 Å, none at 6.62 Å and none at 8.86 Å", "energy_meV_per_magnetic_atom": -27}, {"order": "spins opposed in all of the Re–Re pairs at 6.10 Å, all at 6.62 Å and all at 8.86 Å", "energy_meV_per_magnetic_atom": -13.1}, {"order": "parallel spins", "energy_meV_per_magnetic_atom": 0}]}, "ground_state": {"method": "r²SCAN+rVV10", "program": "dft", "energy_above_hull_meV_per_atom": 63}, "notes_on_the_results": {"notes": ["By their coarse meshes of k-points, the list's energies can be several meV off.", "The crystal's relaxation moved far from the starting structure.", "Spins are opposed in all of the Re–Re pairs at 6.10 Å and in all at 6.62 Å. The spins form alternating (110) layers, 4.6 Å apart. With its spins parallel, the net moment is 3.25 μB per formula unit, which counts the spin outside the spheres too.", "This is the lowest state found from 13 collinear starts. The list's distances and energies, per Re, are from rougher runs with fewer k-points, on the structure relaxed from parallel spins. With the two compared states relaxed and with the full k-points, this state lies 58 meV per Re below parallel spins. The list leaves out further states, from −4.7 up. In the list, the state at 0 is a metal."]}}